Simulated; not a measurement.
{"formula": "KHg2MnBr8", "space_group": "P-1", "property": "magnetic ground state among collinear orders", "method": {"name": "r²SCAN+U+rVV10 (U = 1.7 eV on Mn)", "program": "dft", "known_error": "On oxides and halides with a U in our tests, it told rightly whether a magnet has a net moment or is an antiferromagnet in 158 of 184, missed measured ordered moments by 0.3 μB on average, and gave an order to 10 of 11 that really have none. Its competing phases and elements may have used any of our builds. Put on one zero, their energies agreed within 0.13 meV per atom in nine of ten, but about one magnetic run in fifty ended in another state."}, "notes": ["The moments are spins alone, and a site's is that within a sphere whose radius is about 0.4 of its atom's shortest bond.", "A label such as Br2 counts that element's sites, in the structure's order.", "The values with spin–orbit coupling rest on a further run, with no atom moved and the spins started along c. All the others leave it out.", "In our tests on five chlorides and bromides, the gap in r²SCAN with a U was up to 1.5 eV too narrow."], "caution": "Some of these results are doubtful; see the notes after them.", "values": {"magnetic_order": "ferromagnetic", "kind_of_order_is_decided_in_this_method": false, "net_moment_μB_per_formula_unit": 4.0, "magnetisation_T": 0.13, "site_moments_μB": {"Mn": 3.99, "Br2": -0.08, "Br3": -0.05}, "with_spin_orbit": {"sizes_of_spin_moments_μB": {"Mn": 3.99}, "net_spin_moment_μB_per_formula_unit": 4.01}, "without_it_on_the_same_k_points": {"sizes_of_spin_moments_μB": {"Mn": 3.99}, "net_spin_moment_μB_per_formula_unit": 4.0}, "list_of_orders": [{"order": "parallel spins", "energy_meV_per_magnetic_atom": 0}, {"order": "spins opposed in none of the Mn–Mn pairs at 6.63 Å, none at 6.83 Å and all at 8.89 Å", "energy_meV_per_magnetic_atom": 0.9}, {"order": "spins opposed in all of the Mn–Mn pairs at 6.63 Å, all at 6.83 Å and all at 8.89 Å", "energy_meV_per_magnetic_atom": 1.1}, {"order": "spins opposed in all of the Mn–Mn pairs at 6.63 Å, all at 6.83 Å and none at 8.89 Å", "energy_meV_per_magnetic_atom": 1.9}]}, "structure": {"cell": {"a": 6.629, "b": 6.835, "c": 8.895, "alpha": 110, "beta": 93.41, "gamma": 100.58}, "sites": [["K", "1a", 0, 0, 0], ["Hg", "2i", 0.4792, 0.7307, 0.2119], ["Mn", "1b", 0, 0, 0.5], ["Br", "2i", 0.0726, 0.7036, 0.2169], ["Br", "2i", 0.1706, 0.8293, 0.6552], ["Br", "2i", 0.3412, 0.2509, 0.5124], ["Br", "2i", 0.4732, 0.2728, 0.0778]], "relaxed_in": "r²SCAN+U+rVV10 (U = 1.7 eV on Mn)", "starting_structure": "a calculated one from the Alexandria database"}, "ground_state": {"method": "r²SCAN+U+rVV10", "program": "dft", "energy_above_hull_meV_per_atom": 59}, "notes_on_the_results": {"notes": ["By their coarse meshes of k-points, the list's energies can be several meV off.", "The crystal's relaxation moved far from the starting structure.", "The magnetic order is undecided, since the lowest states are too close to rank with confidence. One of them has opposed spins and no net moment, and the values are for another.", "This is the lowest state found from 12 collinear starts. The list's distances and energies, per Mn, are from rougher runs with fewer k-points, on the structure relaxed from parallel spins. With the full k-points, and relaxed only where that promised a gain, the best other state lies 0.9 meV per Mn higher. The gap depends on the order: in r²SCAN+U+rVV10 and on the same k-points, another state, with opposed spins and no net moment, has a gap that is 0.19 eV wider. In the rougher runs, an opposed order at +3.7 meV per Mn has a gap in r²SCAN+U+rVV10 that is 0.33 eV wider than parallel spins'. The list leaves out further states, from +2.5 up.", "The electrons with a U may settle in several states, and this is the lowest that a search found in this cell."]}}